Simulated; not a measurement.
{"formula": "MgCdTe2", "space_group": "I-42d", "property": "core-level binding energy in X-ray photoemission", "of": {"line": "Te 3d5/2"}, "method": {"name": "HSE06 without the valence electrons' spin–orbit coupling, with a core electron taken out of one atom in a supercell of 64 atoms, and the valence electrons relaxed (ΔSCF)", "program": "dft", "known_error": "In our tests without moments, this calculation in HSE06 put 15 measured lines of elements past Ti too low by 0.4 to 2.8 eV, so only differences between one element's crystals should be set against measurements."}, "notes": ["The hole leaves the supercell charged. The DFT code adds 0.26 eV for its periodic images, with the electrons' permittivity of 6.0 that it gives in r²SCAN.", "Counted from the valence band's top, an energy tells as much of that top as of the atom's charge, and a spectrum that is counted from the Fermi level would lie higher.", "If the valence band's top is mainly of the p states of Te, spin–orbit coupling would raise it, and the energy with it, by tenths of an eV.", "The energies are the calculation's own, with no measured line to set their scale. In the supercell, the DFT code's search for a lower state of the electrons was off. Satellites, vibrations and surfaces are left out.", "The remaining notes are on the crystal's structure and ground state.", "The gap in r²SCAN+rVV10 is typically 20 to 30% too narrow, by our tests.", "With spin–orbit coupling a gap in r²SCAN+rVV10 is usually too narrow, so it needn't be nearer the real one than the gap without."], "values": {"binding_energy_from_the_valence_band_top_eV": 568.55, "counted_from": "the valence band's top"}, "structure": {"cell": {"a": 6.471, "c": 12.977}, "sites": [["Mg", "4a", 0, 0, 0], ["Cd", "4b", 0, 0, 0.5], ["Te", "8d", 0.2441, 0.25, 0.125]], "relaxed_in": "r²SCAN+rVV10", "starting_structure": "a calculated one from the Materials Project"}, "ground_state": {"method": "r²SCAN+rVV10", "program": "dft", "energy_above_hull_meV_per_atom": 3, "magnetic_order": "none"}, "notes_on_the_results": {"notes": ["The same calculation in plain r²SCAN gives 571.48 eV. Part of that difference is the core's own, and alike in all of the element's crystals."]}, "run_times": {"this_property": ["HSE06 single point (8 atoms, 32 k-points): 21 s on 16 vCPUs (AMD EPYC).", "r²SCAN DFPT permittivity and Born charges with their ground state (8 atoms, 75 k-points, further k-points of its own for the field's response): 35 s on 16 vCPUs (AMD EPYC).", "pydefect, image-charge correction: 2 s on 4 vCPUs (AMD EPYC).", "HSE06 ΔSCF core-level binding energy from a ground state and a spin-polarised core-hole run (64 atoms, 4 k-points): 75 min on 32 vCPUs (AMD EPYC).", "r²SCAN+rVV10 single point (8 atoms, 32 k-points): 11 s on 4 vCPUs (AMD EPYC).", "r²SCAN single point (8 atoms, 32 k-points): 9 s on 4 vCPUs (AMD EPYC).", "r²SCAN ΔSCF core-level binding energy from a ground state and a spin-polarised core-hole run (64 atoms, 4 k-points): 2.9 min on 16 vCPUs (AMD EPYC).", "Together these used 41 vCPU-hours."]}}